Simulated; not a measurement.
{"formula": "TaNbO4", "space_group": "I4_1md", "property": "Bader charges", "method": {"name": "r²SCAN, with Bader's analysis of the density", "program": "our DFT code", "known_error": "In our tests on over 100 crystals, our DFT code's and VASP's mean charges of an element differed by 0.01 e in the median, and by about 0.3 e at most, in perchlorates, where our DFT code's match a calculation with all the electrons."}, "notes": ["A Bader charge is not an oxidation state: in a salt it's usually smaller, and in an alloy it also counts how the atoms share the space.", "Our own script averages the atoms' charges, and gives any maximum of the density on a bond between two like atoms of a non-metal or metalloid to those atoms.", "The values leave out spin–orbit coupling."], "caution": "The crystal's structure or ground state is in some doubt; see the notes after the results.", "values": {"mean_charges_e": {"Ta": 2.72, "Nb": 2.35, "O": -1.27}, "mean_basin_volumes_Å3": {"Ta": 9.7, "Nb": 10.9, "O": 12.6}}, "structure": {"cell": {"a": 6.912, "c": 5.933}, "sites": [["Ta", "4a", 0, 0, 0], ["Nb", "4a", 0, 0, 0.4636], ["O", "8b", 0, 0.2107, 0.7367], ["O", "8b", 0, 0.2198, 0.2127]], "relaxed_in": "r²SCAN", "starting_structure": "a guess, made by putting other elements into another crystal's structure, and relaxing or resizing it with learned potentials"}, "ground_state": {"method": "r²SCAN", "program": "our DFT code", "energy_above_hull_meV_per_atom": 81, "magnetic_order": "none"}, "notes_on_the_results": {"notes": ["The remaining notes are on the crystal's structure and ground state.", "Another structure of this formula, one from OQMD in space group C2/m, lies 24 meV per atom below the crystal.", "In r²SCAN, a gap as narrow as this crystal's is often half the real one, or less."]}, "run_times": {"this_property": ["Our DFT code, r²SCAN single point with Bader charges (12 atoms, 256 k-points): 21 s on 4 vCPUs (AMD EPYC)."]}}